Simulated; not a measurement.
{"formula": "Ba3Sr2Ti5O15", "space_group": "C2/m", "property": "an insulator's band gap by Slater's half-occupation idea, a semilocal stand-in for GW", "method": {"name": "the DFT-1/2 method, starting from the crystal as relaxed in r²SCAN", "program": "VASP 6.6.1; Quantum ESPRESSO 7.5 for the free atoms' tabulated potentials", "run_in": "PBEsol-1/2", "in_general": "Ferreira, Marques and Teles's method (2008) adds to PBEsol the change in an atom's potential on losing half an electron, cut off to give the widest gap. It is self-consistent, without spin–orbit coupling. Against Tran and Blaha's measured gaps (2017), ours average 0.3 eV too wide for 32 semiconductors (at worst 1.0), and too narrow for five wide-gap oxides (0.5), seven wide-gap halides (1.0), and copper(I) oxide and halides (0.9). Quantum ESPRESSO's atomic code gives that change in the potential, and VASP the levels. Our own scripts trim the change, add it to the PAW data, choose the shells and radii, and find the band edges.", "caveats": ["Its base functional and its rule for d shells were kept here partly because the alternatives overshot measured gaps further, and this crystal may have been among those compared.", "The real crystal has Ba and Sr at random. This is an ordered model of it, in a supercell of five formula units, which isn't cubic."]}, "values": {"band_gap_in_PBEsol-1/2_in_eV": 3.37, "excess_of_the_least_direct_gap_over_the_band_gap_in_PBEsol-1/2_in_eV": 0.08}, "structure": {"cell": {"a": 16.79, "b": 5.602, "c": 6.861, "beta": 105.8}, "sites": [["Ba", "2a", 0, 0, 0], ["Ba", "4i", 0.4002, 0, 0.6016], ["Sr", "4i", 0.1997, 0, 0.8006], ["Ti", "2c", 0, 0, 0.5], ["Ti", "4i", 0.2011, 0, 0.2999], ["Ti", "4i", 0.3978, 0, 0.0995], ["O", "2b", 0, 0.5, 0], ["O", "4f", 0.25, 0.25, 0.5], ["O", "4i", 0.1006, 0, 0.3996], ["O", "4i", 0.2994, 0, 0.1989], ["O", "8j", 0.0523, 0.2475, 0.7002], ["O", "8j", 0.1533, 0.2504, 0.0971]], "relaxed_in": "r²SCAN", "starting_structure": "a guess, made by putting Sr on some of the Ba sites of a supercell of BaTiO3"}, "notes_on_the_results": {"notes": ["Band gap in PBEsol-1/2, by VASP, on the structure that r²SCAN gave: 3.37 eV, indirect, from the zone-boundary point k = (1, 0, −0.5) to Γ. The least direct gap is 3.45 eV, at a point near k = (0.11, 0.05, 0.11). Here k is in the reciprocal axes of the conventional cell.", "In plain PBEsol, the valence top's projection on the atoms' orbitals is 99% O p. Half an electron was taken from O 2p.", "The radius was scanned on a coarser k-mesh, where plain PBEsol gives a gap of 1.78 eV. With O 2p's potential cut off at 1.24, 1.45 and 1.70 Å, the gap is 3.15, 3.37 and 3.19 eV, so 1.46 Å was taken, at the peak of a curve through those.", "With the correction, the projection is 100% O p at the valence top, and 97% Ti d at the conduction bottom.", "Band gap in r²SCAN itself, by our DFT code in the ground state: 2.20 eV, indirect, from the zone-boundary point k = (1, 0, −0.5) to Γ."]}, "run_times": {"this_calculation": ["VASP, PBEsol-1/2 ground state and band-edge search, with the coarser runs that choose the correction (25 atoms, 36 k-points): 23 min on 16 vCPUs (Intel Xeon)."]}}